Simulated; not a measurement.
{"formula": "BaMg2Bi2", "space_group": "P-3m1", "property": "refractive index and optical absorption", "method": {"name": "r²SCAN with spin–orbit coupling, by independent particles, with the shift that would give HSE06's gap without the coupling, and without excitons, local fields or phonons", "program": "dft", "known_error": "In our tests it missed 15 measured gaps of compounds of Tl, Pb or Bi by 0.4 eV on average, mostly too low, and eight refractive indices were 4% too high."}, "notes": ["Each transition is smeared by 0.1 eV, which limits how well an onset is placed.", "The remaining notes are on the crystal's structure and ground state.", "The ground state's two gaps alone don't show whether spin–orbit coupling has inverted the bands.", "Without spin–orbit coupling, the gap in r²SCAN+rVV10 of a compound of Pb, Bi or Po can be far wider than the real one, as it is in PbTe and Bi₂Te₃.", "With spin–orbit coupling a gap in r²SCAN+rVV10 is usually too narrow, unless the bands are inverted, so it needn't be nearer the real one than the gap without."], "caution": "Some of these results are doubtful; see the notes after them.", "values": {"refractive_index_at_long_wavelengths": 3.45, "electronic_permittivity": 11.9, "refractive_index_at_589_nm": 4.05, "refractive_index_at_589_nm_by_polarisation": {"across c": 4.21, "along c": 3.71}, "birefringence_at_long_wavelengths": 0.056, "birefringence_at_589_nm": 0.494, "abbe_number": null, "onset_of_direct_absorption_at_1_per_μm_eV": 0.83, "onset_above_band_gap_eV": 0.29, "onset_of_direct_absorption_at_10_per_μm_eV": 1.55, "direct_absorption_at_589_nm_per_μm": 24, "efficiency_of_an_ideal_solar_cell_0.5_μm_thick_by_direct_absorption_percent": 13.5}, "structure": {"cell": {"a": 4.864, "c": 8.247}, "sites": [["Ba", "1a", 0, 0, 0], ["Mg", "2d", "1/3", "2/3", 0.3779], ["Bi", "2d", "1/3", "2/3", 0.7355]], "relaxed_in": "r²SCAN+rVV10", "starting_structure": "a measured one from the Crystallography Open Database"}, "ground_state": {"method": "r²SCAN+rVV10", "program": "dft", "energy_above_hull_meV_per_atom": 0, "magnetic_order": "none"}, "notes_on_the_results": {"notes": ["Every transition is moved down by 0.02 eV, which without the coupling would make the least direct gap 1.12 eV, as in HSE06. The coupling narrows r²SCAN's least direct gap by 0.57 eV, to 0.57 eV, which the shift makes 0.55 eV. It narrows r²SCAN's band gap by 0.59 eV, and the same change turns the 1.12 eV in HSE06 into 0.53 eV.", "Up to 8 eV, the mean ε₂, smoothed, has peaks of 14 at 2.9 eV and 14 at 3.9 eV.", "Light of 589 nm lies above the direct gap, so the index there is the real part of a complex one, which we haven't tested and which can change fast with the wavelength. The mean index rises by 0.0833 from 656 to 486 nm, for an Abbe number of 36.5, which doesn't count, since the crystal absorbs at or near those wavelengths.", "Sunlight (AM1.5G) offers 65.7 mA/cm² above the band gap of 0.53 eV, of which a film 500 nm thick on a mirror, with no reflection at its front, absorbs 55.0. With only the radiative loss of a perfect absorber with that gap, a film's efficiency would be 13.5%.", "Without the coupling, by the same functional and shift, absorption would reach 1 per μm at 1.31 eV, which is 0.19 eV above its band gap of 1.12 eV; at 589 nm the absorption would be 23 per μm and the index 4.37; a film's efficiency would be 28.5%."]}, "run_times": {"this_property": ["r²SCAN single point, 2 runs (5 atoms): 3 s (75 k-points) and 9 s (288 k-points) on 4 vCPUs (Intel Xeon).", "r²SCAN single point with band energies, 3 runs (5 atoms, 75 k-points): from 3 s (bands at 12 k-points) to 6 s (bands at 39 k-points) on 4 vCPUs (Intel Xeon), summing to 14 s.", "HSE06 single point with band energies (5 atoms, 144 k-points, bands at 2 k-points): 25 s on 16 vCPUs (AMD EPYC).", "r²SCAN+SOC single point with band energies (5 atoms, 75 k-points, with a search for the band edges): 2.0 min on 16 vCPUs (Intel Xeon).", "r²SCAN+SOC ground state and band symmetries (5 atoms, 144 k-points): 12 s on 16 vCPUs (AMD EPYC).", "r²SCAN+SOC single point with independent-particle optics (5 atoms, 450 k-points, 3,600-point k-mesh for the optics, 70 empty bands): 5.2 min on 16 vCPUs (AMD EPYC).", "r²SCAN single point with independent-particle optics (5 atoms, 450 k-points, 3,600-point k-mesh for the optics, 35 empty bands): 51 s on 16 vCPUs (Intel Xeon).", "r²SCAN single point with independent-particle optics (5 atoms, 144 k-points, 35 empty bands): 3.3 min on 4 vCPUs (AMD EPYC).", "Together these used 2.6 vCPU-hours."]}}